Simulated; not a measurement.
{"formula": "C2H4O6P2Sn2", "space_group": "P2_1/c", "property": "surface energy and band edges", "of": {"face": "(1 1 -1)", "termination": "Sn (out of SnC), with O at 0.96 Å, O at 1.51 Å, half a plane of O at 1.71 Å, P at 2.00 Å, HO at 2.53 Å, Sn at 2.67 Å, H at 2.96 Å, H2PO2 at 3.11 Å, C (out of SnC) at 3.36 Å and C at 3.56 Å beneath it as cut"}, "method": {"name": "r²SCAN+rVV10 on a slab, with HSE06 for the band edges that are marked so", "program": "dft", "known_error": "In our tests on ten faces, ionisation energies were on average 0.4 eV off in HSE06 and 0.8 in r²SCAN, and up to 1.1 and 1.7 too low (MgO), and seven faces' affinities 0.3 and 0.4 eV off on average, and up to 0.9 and 1.2; the surface energy is untested."}, "notes": ["The band edges are the crystal's own, and leave out the face's states in the gap.", "The cut isn't flat, but goes round some atoms.", "The slab is bare and stoichiometric. A learned potential (PET-OMat) chose its cut and starting positions, from which r²SCAN+rVV10 relaxed it, with its middle held. A reconstruction may have been missed.", "The values leave out spin–orbit coupling.", "The remaining notes are on the crystal's structure and ground state.", "The gap in r²SCAN+rVV10 is typically 20 to 30% too narrow, by our tests."], "caution": "Some of these results are doubtful; see the notes after them.", "structure": {"cell": {"a": 4.614, "b": 13.357, "c": 6.411, "beta": 99.71}, "sites": [["Sn", "4e", 0.1124, 0.1537, 0.0206], ["H", "4e", 0.1988, 0.5126, 0.8564], ["H", "4e", 0.4719, 0.0725, 0.683], ["C", "4e", 0.4104, 0.5415, 0.9372], ["P", "4e", 0.3242, 0.6435, 0.1], ["O", "4e", 0.1157, 0.7114, 0.9512], ["O", "4e", 0.1873, 0.5972, 0.2789], ["O", "4e", 0.3898, 0.2005, 0.3096]], "relaxed_in": "r²SCAN+rVV10", "starting_structure": "a measured one from the Crystallography Open Database", "slab": {"atoms": 160, "thickness_A": 19.3, "surface_cell": {"a": 7.24, "b": 14.13, "gamma": 99.2}}}, "values": {"surface_energy_J_per_m2": 0.62, "ionisation_energy_eV": 6.47, "electron_affinity_eV": 2.47, "ionisation_energy_hse06_eV": 6.83, "electron_affinity_hse06_eV": 2.09, "gap_at_face_eV": 2.67, "filled_surface_states_above_valence_top_eV": 0.24, "empty_surface_states_below_conduction_bottom_eV": 1.09, "tensile_surface_stress_averaged_over_directions_N_per_m": 0.3, "outer_atoms_move_out_from_slab_middle_A": {"Sn": -0.85}}, "ground_state": {"method": "r²SCAN+rVV10", "program": "dft", "energy_above_hull_meV_per_atom": 9, "magnetic_order": "none"}, "notes_on_the_results": {"notes": ["Relaxing moves Sn atoms by up to 1.6 Å, so the values are of a face that has rearranged, and may no longer end as it was cut.", "The cut breaks 4.0 Sn–O (2.16 to 2.18 Å) bonds per nm², besides 4.0 Sn–O (2.80 Å) contacts, for the two new faces together."]}, "run_times": {"this_property": ["The learned potential PET-OMat, first guess at the structure, which DFT may not use (32 atoms): 13 s on 4 vCPUs (Intel Xeon).", "The learned potential PET-OMat, screening and relaxations of candidate slabs, 4 runs: from 4.1 min (at most 128 atoms, 1 face) to 24 min (at most 128 atoms, 15 faces) on 16 vCPUs, summing to 48 min.", "r²SCAN+rVV10 relaxation in a fixed cell, 6 runs (cell with vacuum): from 19 s (32 atoms, 12 k-points, 7 steps) to 2.5 min (96 atoms, 8 k-points, 10 steps) on 16 vCPUs, summing to 7.5 min.", "r²SCAN+rVV10 single point, 11 runs: from 8 s (32 atoms, 40 k-points) to 58 s (160 atoms, 6 k-points, cell with vacuum) on 16 vCPUs, summing to 4.2 min.", "r²SCAN+rVV10 single point (32 atoms, 6 k-points, cell with vacuum): 17 s on 4 vCPUs (AMD EPYC).", "r²SCAN+rVV10 single point with band energies, 3 runs (cell with vacuum): from 47 s (64 atoms, 20 k-points, bands at 29 k-points) to 2.7 min (160 atoms, 6 k-points, bands at 17 k-points) on 16 vCPUs, summing to 5.6 min.", "r²SCAN+rVV10 single point with band energies, 2 runs (32 atoms, bands at 1 k-point): 10 s (12 k-points) and 13 s (20 k-points) on 4 vCPUs (AMD EPYC).", "HSE06 single point with band energies (32 atoms, 12 k-points, bands at 4 k-points): 20 s on 16 vCPUs (AMD EPYC).", "HSE06 single point, 3 runs (cell with vacuum): from 24 s (32 atoms, 6 k-points) to 52 s (96 atoms, 2 k-points) on 16 vCPUs (AMD EPYC), summing to 2.1 min.", "Together these used 18 vCPU-hours.", "These runs were for 3 cuts of its faces together."]}}